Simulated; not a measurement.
{"formula": "La3Pd2Au4", "space_group": "C2/m", "property": "Bader charges", "method": {"name": "r²SCAN, with Bader's analysis of the density", "program": "our DFT code", "known_error": "In our tests on over 100 crystals, our DFT code's and VASP's mean charges of an element differed by 0.01 e in the median, and by about 0.3 e at most, in perchlorates, where our DFT code's match a calculation with all the electrons."}, "notes": ["Sites are numbered by element in the order of the structure's list, and are given only where an element's atoms differ by 0.05 e or more.", "A Bader charge is not an oxidation state: in a salt it's usually smaller, and in an alloy it also counts how the atoms share the space.", "Our own script averages the atoms' charges, and gives any maximum of the density on a bond between two like atoms of a non-metal or metalloid to those atoms.", "Electrons between the atoms, as in an electride, count as an atom's unless the density has a maximum there.", "The values leave out spin–orbit coupling."], "values": {"mean_charges_e": {"La": 1.64, "Pd": -0.76, "Au": -0.85}, "charges_of_unlike_sites_e": {"Au1": -0.9, "Au2": -0.81}, "mean_basin_volumes_Å3": {"La": 21.6, "Pd": 23.1, "Au": 25.8}}, "structure": {"cell": {"a": 11.596, "b": 4.376, "c": 9.379, "beta": 115.75}, "sites": [["La", "2a", 0, 0, 0], ["La", "4i", 0.3226, 0, 0.3496], ["Pd", "4i", 0.3888, 0, 0.7327], ["Au", "4i", 0.0337, 0, 0.374], ["Au", "4i", 0.2745, 0, 0.9288]], "relaxed_in": "r²SCAN", "starting_structure": "a calculated one from the Alexandria database"}, "ground_state": {"method": "r²SCAN", "program": "our DFT code", "energy_above_hull_meV_per_atom": 24, "magnetic_order": "none"}, "run_times": {"this_property": ["Our DFT code, r²SCAN single point with Bader charges (9 atoms, 480 k-points): 19 s on 16 vCPUs (AMD EPYC)."]}}